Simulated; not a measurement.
{"formula": "MgNiCuZn", "space_group": "F-43m", "property": "optical response and colour of a metal", "method": {"name": "r²SCAN", "program": "dft", "known_error": "In our tests on 21 metals, its reflectance near 633 nm missed the measured one by 4 percentage points in the median, but by 19 to 28 in copper, TiN and AuAl₂, and in an earlier test by 38 in VN."}, "notes": ["The spectrum is that of independent particles, without local fields or spin–orbit coupling. The free electrons' damping isn't calculated, but taken as 0.1 eV. The transitions between bands are smeared by 0.1 eV, and their lifetimes, which would smooth peaks and dips, are left out.", "A reflectance is a flat surface's at normal incidence, and the colour is that of its mirror reflection in daylight. They and ε are means over polarisations. The film is free-standing and has that mean ε, and the sunlight is AM1.5G. The sphere is far smaller than the wavelength, and a value for a range is a mean over photon energy. The dip is the lowest clear local minimum from 390 to 750 nm, and its place is only rough.", "r²SCAN puts the filled d bands of Cu too high, so any transitions from them begin too low, in a true metal by some tenths of an eV.", "The lowest plasmon is taken as the first energy at which ε₁ rises through zero with an ε₂ under 2, or under 5 if that zero is sharp. The strongest peak of energy loss can lie far higher. Over 8 eV ε₁ often grazes zero, so the plasmon can be many eV wide, and another zero could have counted. Its energy hasn't been tested against measurement."], "structure": {"cell": {"a": 5.919}, "sites": [["Mg", "4a", 0, 0, 0], ["Ni", "4c", 0.25, 0.25, 0.25], ["Cu", "4d", 0.75, 0.75, 0.75], ["Zn", "4b", 0.5, 0.5, 0.5]], "relaxed_in": "r²SCAN", "starting_structure": "a calculated one from the Open Quantum Materials Database"}, "values": {"unscreened_plasma_energy_of_free_electrons_eV": 7.62, "lowest_plasmon_eV": 13.51, "interband_onset_eV": null, "reflectance_percent": {"450 nm": 50, "550 nm": 50, "633 nm": 55, "650 nm": 60}, "permittivity_at_633_nm": {"ε1": -5.0, "ε2": 8.7}, "dip_in_reflectance": {"wavelength_nm": 420, "reflectance_percent": 47}, "interband_ε2": {"0.5 eV": 33, "0.75 eV": 11, "1 eV": 4.9, "1.25 eV": 6.6, "1.5 eV": 8.6, "2 eV": 8.4, "3 eV": 11, "5 eV": 5.9}, "plasmonic_quality_−ε1/ε2_at_633_nm": 0.58, "colour_CIELAB": {"L*": 77, "a*": 1, "b*": 1, "C*": 2}, "sunlight_absorbed_by_an_opaque_piece_percent": 29, "daylight_through_a_10_nm_film_percent": 36, "absorption_of_a_small_sphere_in_water_um2_per_um3": {"400 to 700 nm": 23, "700 to 1350 nm": 4.2}, "mean_interband_ε2_from_800_to_2500_nm": 9.8}, "ground_state": {"method": "r²SCAN", "program": "dft", "energy_above_hull_meV_per_atom": 86, "magnetic_order": "none"}, "notes_on_the_results": {"notes": ["With the transitions between bands, the lowest plasmon lies at 13.51 eV, where the mean ε₁ rises through zero and ε₂, with the free electrons' part, is 1.0.", "Up to 8 eV, the mean ε₂ of the transitions between bands has a local peak of 14 at 3.2 eV. It is already over 1 at 0.3 eV, the lowest energy that is looked at, so no onset is given. A clear window, in which it stays under 1 just above the plasmon, is looked for only where the plasmon lies under 5 eV.", "Between 0.5 and 5 eV, a small sphere of it in water absorbs with its most prominent peak at 1.96 eV, where its cross-section for each volume is 24 μm² per μm³ and ε is −5.0 + 8.7i. By 5 eV that cross-section has risen further, to 89. The sphere's plasmon needs ε₁ near −3.5 and a small ε₂."]}, "run_times": {"this_property": ["r²SCAN single point with independent-particle optics (4 atoms, 11×11×11 k-mesh, 54 bands, k·p interpolation between the k-points): 36 s on 4 vCPUs (Intel Xeon)."]}}